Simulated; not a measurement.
{"formula": "KN3", "space_group": "I4/mcm", "property": "the electronic and static permittivities, Born charges and optical vibrations at Γ", "method": {"name": "the dielectric response, starting from the crystal as relaxed in PBE+D3", "program": "our DFT code", "run_in": "PBE+D3", "as_run": ["Our DFT code calculated the response to a field and the vibrations at Γ by perturbation theory in PBE+D3, for the relaxed crystal."], "by_quantity": ["birefringence: PBE+D3, of the electrons alone, at long wavelengths; in size", "refractive index: PBE+D3, of the electrons alone, at long wavelengths"], "in_general": "Perturbation theory gives the electronic permittivity and, except in most magnets, the Born charges. Where it can't take the ground state's functional, another stands in. Harmonic vibrations give the ions' part. Against measurements, r²SCAN's electronic permittivity was typically 5% off (HSE06's 2%), at worst 31% high or 66% low, and the top frequency 3%. Across 120 crystals, r²SCAN's static permittivity was typically 4% off below 20, and 21% above. Our DFT code gives the electrons' response and force constants. A repeat uses VASP. Our own scripts take slopes where runs give only forces or Berry phases, impose symmetry and sum rules, find the modes, and apply Gonze and Lee's formulas."}, "notes": ["Our DFT code calculated the response to a field and the vibrations at Γ by perturbation theory in PBE+D3, for the relaxed crystal."], "values": {"electronic_permittivity": 2.55, "static_permittivity": 5.6, "refractive_index": 1.595, "birefringence": 0.233, "lowest_optical_vibration_at_Γ_in_cm⁻¹": 104, "highest_vibration_at_Γ_without_the_longitudinal_shift_in_cm⁻¹": 2075, "highest_vibration_at_Γ_with_the_longitudinal_shift_in_cm⁻¹": 2130}, "structure": {"cell": {"a": 6.112, "c": 7.059}, "sites": [["K", "4a", 0, 0, 0.25], ["N", "4d", 0, 0.5, 0], ["N", "8h", 0.137, 0.637, 0]], "relaxed_in": "PBE+D3", "starting_structure": "a measured one from the Crystallography Open Database"}, "notes_on_the_results": {"notes": ["Electronic permittivity ε∞, with the ions held: 2.79 in the plane of a and b and 2.06 along c, with a mean of 2.55. Well below the gap and above the vibrations, the mean gives a refractive index of 1.595, and the birefringence is 0.233, with the lower index for a field along c.", "Born charges in e, as means over directions: K +1.22, N1 +1.14 (principal values −0.11, −0.06 and +3.59), N2 −1.18 (principal values −2.40, −0.61 and −0.53).", "Static permittivity, with the ions free and the cell held: 5.96 in the plane of a and b and 4.76 along c, with a mean of 5.56. Of the 3.01 that the ions add to the mean, 1.71 comes from the vibration at 136 cm⁻¹ (kinetic energy 59% N and 41% K), 0.89 from that at 136 cm⁻¹ (52% K and 48% N) and 0.29 from that at 167 cm⁻¹ (89% N and 11% K). The polar vibrations' mean frequency, weighted by what each adds and taken over inverse squares, is 141 cm⁻¹.", "Optical vibrations at Γ, without the longitudinal shift, in cm⁻¹: 104, 106 (×2), 136* (×2), 136*, 147, 149 (×2), 156, 167* (×2), 209, 638*, 644, 645* (×2), 1333, 1335, 2075* (×2). Those marked * are infrared-active. The lowest one's kinetic energy is 100% N, and the highest one's 100% N. With the field that a long polar wave brings, the highest frequency in any direction is 2130 cm⁻¹."]}, "run_times": {"this_calculation": ["Our DFT code, PBE+D3 DFPT Γ-point phonons, permittivity and Born charges with their ground state (8 atoms, 4×4×4 k-mesh): 22 s on 4 vCPUs (AMD EPYC)."]}}